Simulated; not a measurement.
{"formula": "Mg2Nb2O7", "space_group": "C2/m", "property": "electronic permittivity and Born charges", "method": {"name": "HSE06 perturbation theory, with the ions held, on the structure from r²SCAN", "program": "dft", "known_error": "In our tests of HSE06 on 19 crystals without moments, the electronic permittivity was typically 2% from the measured one, and at worst 35% too low."}, "notes": ["The indices and the reflectance, at normal incidence, hold well below the gap and above the vibrations, and the polarisability is by Clausius and Mossotti's relation. A single permittivity is a mean over directions, and the single index and the reflectance follow from the mean electronic permittivity. The principal indices are listed lowest first, and the birefringence is their spread.", "Tensors have x along a and y in the plane of a and b, and a Born tensor is that of the atom at its site's listed position, with a row for each direction of the field. An element's sites are numbered in the structure's order.", "The structure's stability wasn't tested in HSE06.", "The remaining notes are on the crystal's structure and ground state.", "In a wide-gap oxide of Ti, V, Nb, Ta, Mo or W, the gap in r²SCAN is typically 0 to 15% below the measured edge of absorption, by our tests."], "structure": {"cell": {"a": 6.596, "b": 8.725, "c": 5.274, "beta": 102.08}, "sites": [["Mg", "4g", 0, 0.3156, 0], ["Nb", "4i", 0.2536, 0, 0.3903], ["O", "2c", 0, 0, 0.5], ["O", "4i", 0.4394, 0, 0.7283], ["O", "8j", 0.2218, 0.1759, 0.1985]], "relaxed_in": "r²SCAN", "starting_structure": "a calculated one from the Alexandria database"}, "values": {"electronic_permittivity": 3.36, "refractive_index": 1.83, "principal_refractive_indices": [1.784, 1.821, 1.896], "birefringence": 0.112, "reflectance_below_the_gap": 0.087, "electronic_polarisability_Å3_per_formula_unit": 15.6, "electronic_permittivity_tensor": [[3.58, 0, -0.07], [0, 3.31, 0], [-0.07, 0, 3.19]], "born_charges_e": [{"site": "Mg", "mean": 2.43, "tensor": [[2.14, 0, -0.08], [0, 2.38, 0], [-0.1, 0, 2.75]]}, {"site": "Nb", "mean": 5.08, "tensor": [[6.5, 0, -0.38], [0, 4.68, 0], [-0.25, 0, 4.07]]}, {"site": "O1", "mean": -2.75, "tensor": [[-6.15, 0, 1.67], [0, -0.82, 0], [1.62, 0, -1.28]]}, {"site": "O2", "mean": -2.16, "tensor": [[-2.67, 0, -0.73], [0, -1.16, 0], [-0.51, 0, -2.65]]}, {"site": "O3", "mean": -1.99, "tensor": [[-1.45, 0.02, 0.18], [0.06, -2.74, 1.22], [0.02, 1.1, -1.77]]}]}, "ground_state": {"method": "r²SCAN", "program": "dft", "energy_above_hull_meV_per_atom": 65, "magnetic_order": "none"}, "notes_on_the_results": {"notes": ["The remaining notes are on the crystal's structure and ground state.", "Another structure of this formula, one built by analogy with a form of Mg₂V₂O₇, in space group P-1, lies 20 meV per atom below the crystal."]}, "run_times": {"this_property": ["HSE06 single point (11 atoms, 24 k-points): 9 s on 16 vCPUs (AMD EPYC).", "HSE06 DFPT permittivity and Born charges with their ground state, 2 runs (11 atoms): 5.0 min (24 k-points) and 8.7 min (75 k-points) on 16 vCPUs (AMD EPYC).", "Together these used 3.7 vCPU-hours."]}}